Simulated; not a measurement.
{"formula": "NaPuSn2Cl8", "space_group": "P-1", "property": "Bader charges", "method": {"name": "r²SCAN+U (U = 1 eV on Pu), with Bader's analysis of the density", "program": "our DFT code", "known_error": "In our tests on over 100 crystals, our DFT code's and VASP's mean charges of an element differed by 0.01 e in the median, and by about 0.3 e at most, in perchlorates, where our DFT code's match a calculation with all the electrons."}, "notes": ["A Bader charge is not an oxidation state: in a salt it's usually smaller, and in an alloy it also counts how the atoms share the space.", "Our own script averages the atoms' charges, and gives any maximum of the density on a bond between two like atoms of a non-metal or metalloid to those atoms.", "The values leave out spin–orbit coupling.", "The remaining notes are on the crystal's structure and ground state.", "With spin–orbit coupling a gap in r²SCAN+U is usually too narrow, so it needn't be nearer the real one than the gap without.", "r²SCAN+U can choose the wrong magnetic order, or give one to a crystal that really has none."], "caution": "The crystal's structure or ground state is in some doubt; see the notes after the results.", "structure": {"cell": {"a": 6.199, "b": 6.629, "c": 8.766, "alpha": 89.89, "beta": 89, "gamma": 89.63}, "sites": [["Na", "1a", 0, 0, 0], ["Pu", "1b", 0, 0, 0.5], ["Sn", "2i", 0.486, 0.502, 0.7613], ["Cl", "2i", 0.2048, 0.815, 0.2554], ["Cl", "2i", 0.2558, 0.8791, 0.7376], ["Cl", "2i", 0.2494, 0.3339, 0.4587], ["Cl", "2i", 0.2747, 0.3349, 0.0392]], "relaxed_in": "r²SCAN+U (U = 1 eV on Pu)", "starting_structure": "a calculated one from the Alexandria database"}, "values": {"mean_charges_e": {"Na": 0.9, "Pu": 2.08, "Sn": 1.37, "Cl": -0.71}, "mean_basin_volumes_Å3": {"Na": 10.0, "Pu": 21.0, "Sn": 24.2, "Cl": 34.4}}, "ground_state": {"method": "r²SCAN+U", "program": "our DFT code", "energy_above_hull_meV_per_atom": 41, "magnetic_order": "ferromagnetic", "kind_of_order_is_decided_in_this_method": false}, "notes_on_the_results": {"notes": ["The remaining notes are on the crystal's structure and ground state.", "The ground state's moments on plutonium are the spins alone, without the orbital moments that spin–orbit coupling brings. The real moments on plutonium, and their order, may be quite different, or they may vanish.", "The magnetic order is undecided, since the lowest states are too close to rank with confidence.", "The gap depends on the order: in r²SCAN+U and on the same k-points, another state, with opposed spins and no net moment, has a gap that is 0.08 eV wider."]}, "run_times": {"this_property": ["Our DFT code, r²SCAN+U single point with Bader charges (12 atoms, 108 k-points, spin-polarised): 69 s on 16 vCPUs (Intel Xeon)."]}}